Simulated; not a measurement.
{"formula": "Fe3Al2Si3", "space_group": "P-1", "property": "point defect", "of": {"defect": "Si vacancy", "site": ["Si", "2i", 0.2752, 0.0411, 0.5322]}, "method": {"name": "DD-RSH-CAM supercell at one k-point, with the atoms held where r²SCAN left them after a search in PBEsol, and corrected for its size", "program": "VASP 6.6.1, with our DFT code for the band gap and the permittivities, and pydefect 0.10.1 for the correction", "known_error": "Seven anion vacancies' levels were 0.2 eV from measured ones on average."}, "notes": ["Those differ slightly, which adds to the error of any difference between the runs, and can by itself fail a check.", "Charges from +4 to −4 were calculated, in a supercell of 80 atoms whose images lie 9.9 Å apart. There, at one mean-value k-point, away from Γ, VASP relaxed 14 defect structures with PBEsol, and then, with r²SCAN, the best at each charge that the defect held. A relaxation stops, often at its first step in the second functional, once it is predicted to gain under 4 meV more in the first or 8 meV in the second, and that gain is counted. One that runs out of steps may have up to 50 meV left. The size correction (after Kumagai and Oba) uses a static permittivity of 37 to 49 by axis, from our DFT code's perturbation theory with r²SCAN. That functional gives this crystal a direct gap of only 0.43 eV, so the permittivity is a rough one, from a coarse k-mesh that avoids the points of high symmetry. Of three sites it is on the one that is lowest at a charge of +4, by 1.07 and 1.37 eV in PBEsol. Its other charges were started only there, and on another site its levels may differ.", "The remaining notes are on the crystal's structure and ground state.", "In an intermetallic compound, boride, carbide or silicide of a transition metal, the gap in r²SCAN can be too wide as well as too narrow."], "caution": "Some of these results are doubtful; see the notes after them.", "structure": {"cell": {"a": 4.561, "b": 6.27, "c": 7.392, "alpha": 101.84, "beta": 106.79, "gamma": 100.59}, "sites": [["Fe", "2i", 0.0392, 0.2913, 0.4143], ["Fe", "2i", 0.1345, 0.3181, 0.0569], ["Fe", "2i", 0.3645, 0.028, 0.2328], ["Al", "2i", 0.0505, 0.6443, 0.272], ["Al", "2i", 0.4135, 0.6749, 0.0511], ["Si", "2i", 0.1802, 0.9771, 0.8876], ["Si", "2i", 0.2752, 0.0411, 0.5322], ["Si", "2i", 0.4582, 0.587, 0.6521]], "relaxed_in": "r²SCAN", "starting_structure": "a measured one from the Crystallography Open Database"}, "values": {"host_band_gap_eV": 0.97, "stable_charges": null, "transition_levels": [{"charges": "0/-1", "above_valence_band_eV": null, "below_conduction_band_eV": null}, {"charges": "-1/-2", "above_valence_band_eV": null, "below_conduction_band_eV": null}, {"charges": "-2/-3", "above_valence_band_eV": null, "below_conduction_band_eV": null}]}, "ground_state": {"method": "r²SCAN", "program": "our DFT code", "energy_above_hull_meV_per_atom": 0, "magnetic_order": "none"}, "notes_on_the_results": {"notes": ["VASP then ran DD-RSH-CAM on two of the defect's structures and on the perfect cell, with the atoms held. Those are the states that were stable in r²SCAN or might become so, and the hybrid hasn't tested any other charge. The valence-band top is the perfect cell's highest level, moved by r²SCAN's step from its k-point to the true top, and the gap of 1.0 eV is DD-RSH-CAM's by our DFT code. DD-RSH-CAM's share of exact exchange falls from 100% at short range to 4% at long range, which is the inverse of the crystal's electronic permittivity, and is half way between at 0.3 Å. Where a band edge is made of d levels whose shell isn't full, DD-RSH-CAM's gap can be far too wide: by 1 to 3 eV in the monoxides from MnO to NiO (Liu et al., 2020, J. Phys.: Condens. Matter 32, 015502). In our tests it is 0.7 eV too wide in TiO₂, whose shell is empty, and in LiCoO₂, whose cobalt has no moment, it is 6.5 eV where HSE06 gives 4.2.", "In a hybrid, at least one of this crystal's defects came out stable throughout the gap with its spin spread over many atoms. So the host's own atoms probably take moments in any cell that has spin, which then lies far too low beside those that were run without it. No charge or level here is settled.", "As the Fermi level rises through the gap, the defect's charge seems to go from 0 to −1, then −2, then −3. (0/−1) isn't settled: at a charge of 0, a further hole may well be held like the one before it, but this method can't show by how much. (−1/−2) isn't settled: at a charge of −1, a further hole may well be held like the one before it, but this method can't show by how much. (−2/−3) isn't settled: at a charge of −2, a further hole may well be held like the one before it, but this method can't show by how much. It isn't known whether the defect can turn positive.", "Counting from the valence-band top, the study from r²SCAN's energies, in HSE06's gap of 1.0 eV, has (0/−1) not settled; (−1/−2) not settled; (−2/−3) not settled; (−3/−4) not settled. Not all of that study's levels are settled.", "At a charge of −3, with one unpaired electron, its 4 nearest Fe (at first 2.20 to 2.47 Å away) move about 0.1 Å outwards, its 2 nearest Si (at first 2.35 Å away) move about 0.3 Å inwards, and its nearest Al (at first 2.63 Å away) moves about 0.2 Å inwards.", "At a charge of −3, DD-RSH-CAM leaves a force of 1.5 eV/Å, net of any in the perfect cell, on an atom, so that state might gain up to some tenths of an eV by relaxing.", "Not every starting structure settled in the search for a distortion that traps a hole at a charge of −4, so a lower state at a charge of −3 may have been missed."]}, "run_times": {"this_property": ["Our DFT code, r²SCAN DFPT permittivity and Born charges with their ground state (16 atoms, 240 k-points, 240-point k-mesh for the density and further k-points of its own for the field's response): 97 s on 16 vCPUs (AMD EPYC).", "Our DFT code, RPA@r²SCAN dielectric matrix at one q-point with its ground state (16 atoms, 4 k-points, 798 empty bands, 150 eV screening cutoff): 12 s on 16 vCPUs (AMD EPYC).", "Our DFT code, DD-RSH-CAM single point (16 atoms, 96 k-points): 6.1 min on 16 vCPUs (Intel Xeon).", "Our DFT code, DD-RSH-CAM's screened stand-in single point with band energies (16 atoms, 96 k-points, bands at 4 k-points): 6.9 min on 16 vCPUs (Intel Xeon).", "Our DFT code, r²SCAN single point (16 atoms, 60 k-points): 6 s on 4 vCPUs (AMD EPYC).", "Our DFT code, HSE06 single point with band energies (16 atoms, 96 k-points, bands at 4 k-points): 4.7 min on 16 vCPUs (Intel Xeon).", "Our DFT code, r²SCAN single point with band energies (16 atoms, 112 k-points, bands at 4 k-points): 5 s on 16 vCPUs (AMD EPYC).", "Our DFT code, r²SCAN DFPT permittivity and Born charges with their ground state (16 atoms, 45 k-points): 81 s on 16 vCPUs (AMD EPYC).", "Our DFT code, r²SCAN DFPT Γ-point phonons with their ground state (16 atoms, 45 k-points): 42 s on 16 vCPUs (Intel Xeon).", "pydefect, finite-size charge corrections, 16 runs: 1 to 2 s each on 4 vCPUs (AMD EPYC), summing to 31 s.", "Its runs, timed or not, include those on the perfect crystal, and the semilocal search for the defect's structures."]}}